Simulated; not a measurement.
{"formula": "Ba2Rh2Ir3B4", "space_group": "Fmmm", "property": "electric field gradients and quadrupole couplings", "method": {"name": "r²SCAN", "program": "dft", "known_error": "These runs use's own PAW data, which differ from the ground state's."}, "notes": ["The gradients are for atoms at rest. Vzz is the tensor's principal value of largest size. A coupling is the size of eQVzz/h, for the isotope's tabulated quadrupole moment Q (Stone, IAEA, INDC(NDS)-0833, 2021). A site's number counts its element's sites in the structure's order.", "Spin–orbit coupling is left out, which can move the gradients at and beside Ir. In our tests it moved some heavy elements' by next to nothing, and Bi's in Bi₂Se₃ by over half."], "caution": "Some of these results are doubtful; see the notes after them.", "structure": {"cell": {"a": 5.61, "b": 10.45, "c": 11.308}, "sites": [["Ba", "8i", 0, 0, 0.3565], ["Rh", "8e", 0.25, 0.25, 0], ["Ir", "4a", 0, 0, 0], ["Ir", "8f", 0.25, 0.25, 0.25], ["B", "16m", 0, 0.1649, 0.1282]], "relaxed_in": "r²SCAN", "starting_structure": "a guess, made by putting other elements into another crystal's structure, and relaxing or resizing it with learned potentials"}, "values": {"sites": {"Ba": {"Vzz_1e21_V_per_m2": 18.4, "asymmetry": 0.97, "isotope": "137Ba", "quadrupole_coupling_size_MHz": 105, "highest_NQR_line_MHz": 60.1}, "Rh": {"Vzz_1e21_V_per_m2": 6.06, "asymmetry": 0.97}, "Ir1": {"Vzz_1e21_V_per_m2": -36.9, "asymmetry": 0.81, "Vzz_axis": "along c", "isotope": "191Ir", "quadrupole_coupling_size_MHz": 728, "highest_NQR_line_MHz": 402}, "Ir2": {"Vzz_1e21_V_per_m2": 35.1, "asymmetry": 0.04, "Vzz_axis": "along b", "isotope": "191Ir", "quadrupole_coupling_size_MHz": 692, "highest_NQR_line_MHz": 346}, "B": {"Vzz_1e21_V_per_m2": 0.81, "asymmetry": 0.75, "isotope": "11B", "quadrupole_coupling_size_MHz": 0.794, "highest_NQR_line_MHz": 0.433}}}, "ground_state": {"method": "r²SCAN", "program": "dft", "energy_above_hull_meV_per_atom": 0, "magnetic_order": "none"}, "notes_on_the_results": {"notes": ["By Löwdin's projections in the DFT code, Ir1's d orbitals hold 7.86 electrons, and dxy + dx²−y² − (dxz + dyz)/2 − dz² is +0.04, with z along the axis of Vzz; Ir2's d orbitals hold 7.83 electrons, and dxy + dx²−y² − (dxz + dyz)/2 − dz² is −0.37, with z along the axis of Vzz. These counts move charge from anions to cations, so they compare only between sites with like neighbours, and to about 0.03 electron. A positive imbalance makes Vzz more positive, but uneven p orbitals, which aren't counted, often outweigh it.", "The gradient at Ir1 and Ir2 is less sure than the known error says.", "At Ba, Rh and B, a coarser mesh of k-points may change the gradient by up to a quarter, or by 0.04 × 10²¹ V/m² where it is small.", "Where the asymmetry is near 1, Vzz's sign and axis say little."]}, "run_times": {"this_property": ["r²SCAN single point with electric field gradients (11 atoms, 1,215 k-points): 35 s on 4 vCPUs (Intel Xeon).", "r²SCAN single point with electric field gradients on a coarser k-mesh as a check (11 atoms, 640 k-points): 31 s on 4 vCPUs (Intel Xeon).", "r²SCAN single point (11 atoms, 640 k-points): 12 s on 16 vCPUs (AMD EPYC).", "Together these used 7.6 vCPU-minutes."]}}